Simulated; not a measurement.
{"formula": "C8H3BrS3", "space_group": "P2_1/c", "property": "band gap", "method": {"name": "HSE06, without phonons or spin–orbit coupling, but for the values that name the coupling", "program": "dft", "known_error": ""}, "notes": ["Coordinates of k are in the reciprocal axes of the conventional cell."], "values": {"band_gap_eV": 3.68, "gap_type": "direct", "valence_top_at": "Γ", "conduction_bottom_at": "Γ", "least_direct_gap_eV": 3.68, "band_gap_with_spin_orbit_eV": 3.68}, "structure": {"cell": {"a": 15.653, "b": 3.887, "c": 15.744, "beta": 116.57}, "sites": [["C", "4e", 0.0667, 0.1501, 0.3829], ["C", "4e", 0.1256, 0.205, 0.9685], ["C", "4e", 0.2181, 0.1119, 0.9777], ["C", "4e", 0.2282, 0.194, 0.8979], ["C", "4e", 0.2282, 0.5435, 0.6251], ["C", "4e", 0.2757, 0.5379, 0.5689], ["C", "4e", 0.3679, 0.6839, 0.618], ["C", "4e", 0.39, 0.7133, 0.2082], ["H", "4e", -0.0051, 0.0532, 0.3572], ["H", "4e", 0.2891, 0.158, 0.8841], ["H", "4e", 0.4544, 0.5937, 0.26], ["S", "4e", 0.1118, 0.1124, 0.0708], ["S", "4e", 0.1257, 0.1262, 0.3138], ["S", "4e", 0.2964, 0.7112, 0.7355], ["Br", "4e", 0.4506, 0.7421, 0.5613]], "relaxed_in": "r²SCAN+rVV10", "starting_structure": "a measured one from the Crystallography Open Database"}, "ground_state": {"method": "r²SCAN+rVV10", "program": "dft", "energy_above_hull_meV_per_atom": 263, "band_gap_eV": 2.98, "magnetic_order": "none"}, "notes_on_the_results": {"notes": ["The valence bands are as high at the zone-boundary point k = (0.5, 0, 0), to within 0.01 eV.", "Spin–orbit coupling doesn't change the gap in r²SCAN on this structure, and so is taken not to change HSE06's.", "The remaining notes are on the crystal's structure and ground state.", "Its volume ends 5% smaller than in the measured structure from which it began. The calculation leaves out thermal and zero-point expansion."]}, "run_times": {"this_property": ["HSE06 single point with band energies (60 atoms, 15 k-points, bands at 8 k-points): 42 s on 32 vCPUs (Intel Xeon).", "r²SCAN single point, 2 runs (60 atoms): 10 s (18 k-points) and 21 s (56 k-points) on 16 vCPUs (AMD EPYC).", "r²SCAN single point with band energies, 3 runs (60 atoms, 18 k-points): from 13 s (bands at 10 k-points) to 53 s (bands at 22 k-points) on 16 vCPUs, summing to 97 s.", "r²SCAN+SOC single point with band energies (60 atoms, 18 k-points, with a search for the band edges over many further k-points): 36 s on 16 vCPUs (AMD EPYC).", "Together these used 66 vCPU-minutes.", "Of these, the runs added for a study of the band edges with spin–orbit coupling (methods run: r²SCAN, r²SCAN+SOC) used 44 vCPU-minutes.", "A calculation may also rest on runs that weren't added for it."]}}